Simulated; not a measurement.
{"formula": "Ca7SiN6", "space_group": "Pbcn", "property": "refractive index and optical absorption", "method": {"name": "r²SCAN by independent particles, moved to HSE06's gap, without excitons, local fields, phonons or spin–orbit coupling", "program": "dft", "known_error": "In our tests on 54 crystals with direct gaps over 1.2 eV, it missed the refractive index measured below the gap by 3% on average, while Abbe numbers were about a quarter too high, and absorption near the edge was often only half the measured."}, "notes": ["The onsets share the error of HSE06's gap. In our tests on 150 semiconductors to which it gave 1 to 4 eV, HSE06 missed the measured gap by 0.3 eV on average, and was up to about 1 eV too narrow in ionic ones.", "The remaining notes are on the crystal's structure and ground state.", "The gap in r²SCAN is typically 20 to 30% too narrow, by our tests."], "structure": {"cell": {"a": 10.728, "b": 6.132, "c": 12.922}, "sites": [["Ca", "4c", 0, 0.059, 0.25], ["Ca", "8d", 0.0389, 0.2355, 0.5212], ["Ca", "8d", 0.2047, 0.3888, 0.1212], ["Ca", "8d", 0.2269, 0.3555, 0.8745], ["Si", "4c", 0, 0.5684, 0.25], ["N", "8d", 0.0455, 0.4009, 0.3548], ["N", "8d", 0.1262, 0.2624, 0.7095], ["N", "8d", 0.1667, 0.0924, 0.997]], "relaxed_in": "r²SCAN", "starting_structure": "a calculated one from the Materials Project"}, "values": {"refractive_index_at_long_wavelengths": 2.28, "electronic_permittivity": 5.2, "refractive_index_at_589_nm": 2.41, "refractive_index_at_589_nm_by_polarisation": {"along a": 2.42, "along b": 2.39, "along c": 2.42}, "birefringence_at_long_wavelengths": 0.019, "birefringence_at_589_nm": 0.029, "abbe_number": 13, "onset_of_direct_absorption_at_1_per_μm_eV": 3.19, "onset_above_band_gap_eV": 0.31, "onset_of_direct_absorption_at_10_per_μm_eV": 3.77, "direct_absorption_at_589_nm_per_μm": 0, "efficiency_of_an_ideal_solar_cell_0.5_μm_thick_by_direct_absorption_percent": 3.4}, "ground_state": {"method": "r²SCAN", "program": "dft", "energy_above_hull_meV_per_atom": 0, "magnetic_order": "none"}, "notes_on_the_results": {"notes": ["Every transition is moved up by 0.53 eV, which makes the least direct gap 2.88 eV, as in HSE06. That is also its band gap.", "The transition across r²SCAN's least direct gap, at Γ, is weak: its Kane energy 2|p|²/m is 0.51 eV, as a mean over polarisations (1.1 along a, 0.00 along b and 0.43 along c). That is summed over the 2 transitions within about 0.03 eV of the lowest. The first transition at that point whose mean Kane energy is 1 eV or more lies 0.29 eV higher.", "Direct absorption that is under 1 per μm, but can still matter in a thick piece, begins at the least direct gap of 2.88 eV.", "The polarisations' onsets lie close together: their spread, from where one reaches 1 per μm to where all do, is 0.06 eV.", "Up to 10 eV, the mean ε₂, smoothed by 0.1 eV, has peaks of 7.2 at 4.9 eV and 5.8 at 6.2 eV.", "Sunlight (AM1.5G) offers 2.5 mA/cm² above the band gap of 2.88 eV, of which a film 500 nm thick on a mirror, with no reflection at its front, absorbs 1.4. With only the radiative loss of a perfect absorber with that gap, a film's efficiency would be 3.4%."]}, "run_times": {"this_property": ["HSE06 single point with band energies (56 atoms, 8 k-points, bands at 4 k-points): 49 s on 32 vCPUs (AMD EPYC).", "r²SCAN single point with independent-particle optics (56 atoms, 24 k-points, 12-point k-mesh for the optics, 524 bands, k·p interpolation between the k-points): 99 s on 16 vCPUs (AMD EPYC).", "r²SCAN single point with independent-particle optics (56 atoms, 24 k-points, 1 k-point for the optics, 221 empty bands): 45 s on 16 vCPUs (Intel Xeon).", "Together these used 65 vCPU-minutes."]}}